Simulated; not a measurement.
{"formula": "Mn(H2PO4)2·4H2O", "space_group": "P-1", "property": "dielectric response", "method": {"name": "r²SCAN+U+rVV10 (U = 1.7 eV on Mn) finite displacements for the vibrations and the Born charges, by forces and Berry phases, and HSE06 perturbation theory for the electronic permittivity, at 0 K, in its magnetic order", "program": "dft", "known_error": "In our tests of this method on magnetic insulators in which HSE06 gave a value, most of them with a U, the electronic permittivity was typically 5% from the measured one (12 crystals, whose mean errors reached 10%), and the static one typically 7% (15, many measured at room temperature, whose mean errors reached 21%), but no tested crystal was molecular or hydrogen-bonded or was made of layers or chains."}, "notes": ["Perturbation theory here doesn't take r²SCAN with spin, so the electronic permittivity is HSE06's, on the same structure.", "Any group that turns in the real crystal, and would add to the static permittivity, is held here in one orientation.", "The indices and the reflectance, at normal incidence, hold well below the gap and above the vibrations, and the polarisability is by Clausius and Mossotti's relation. A single permittivity is a mean over directions, and the single index and the reflectance follow from the mean electronic permittivity. The principal indices are listed lowest first, and the birefringence is their spread.", "Tensors have x along a and y in the plane of a and b, and a Born tensor is that of the atom at its site's listed position, with a row for each direction of the field. An element's sites are numbered in the structure's order.", "The listed frequencies are harmonic, at Γ and transverse, with each degenerate set given once. Stability away from Γ wasn't calculated.", "The remaining notes are on the crystal's structure and ground state.", "In our tests on oxides of divalent Mn or Ni, the gap in r²SCAN with a U was mostly too narrow, by up to 1.8 eV.", "r²SCAN+U+rVV10 can choose the wrong magnetic order, or give one to a crystal that really has none."], "caution": "Some of these results are doubtful; see the notes after them.", "structure": {"cell": {"a": 7.584, "b": 7.771, "c": 9.146, "alpha": 67.3, "beta": 85.52, "gamma": 73.4}, "sites": [["Mn", "2i", 0.1455, 0.2277, 0.2985], ["H", "2i", 0.0088, 0.3235, 0.8046], ["H", "2i", 0.1711, 0.6272, 0.5056], ["H", "2i", 0.1806, 0.7327, 0.8765], ["H", "2i", 0.2121, 0.8716, 0.0944], ["H", "2i", 0.3042, 0.0385, 0.0689], ["H", "2i", 0.3252, 0.994, 0.8557], ["H", "2i", 0.3289, 0.4432, 0.388], ["H", "2i", 0.3553, 0.5001, 0.6027], ["H", "2i", 0.3434, 0.8153, 0.4405], ["H", "2i", 0.413, 0.426, 0.2317], ["H", "2i", 0.4846, 0.7398, 0.134], ["H", "2i", 0.4793, 0.945, 0.3805], ["P", "2i", 0.091, 0.1009, 0.6959], ["P", "2i", 0.2454, 0.4313, 0.9161], ["O", "2i", 0.0242, 0.7945, 0.1946], ["O", "2i", 0.0441, 0.9099, 0.747], ["O", "2i", 0.0548, 0.2319, 0.5242], ["O", "2i", 0.0718, 0.4939, 0.8149], ["O", "2i", 0.263, 0.6077, 0.9521], ["O", "2i", 0.2656, 0.2567, 0.0694], ["O", "2i", 0.3007, 0.0618, 0.7385], ["O", "2i", 0.3048, 0.5822, 0.4954], ["O", "2i", 0.3215, 0.9159, 0.0516], ["O", "2i", 0.3462, 0.365, 0.3219], ["O", "2i", 0.3514, 0.9492, 0.4042], ["O", "2i", 0.4146, 0.3842, 0.8112]], "relaxed_in": "r²SCAN+U+rVV10 (U = 1.7 eV on Mn)", "starting_structure": "a calculated one from the Materials Cloud three-dimensional crystals database, as copied in the data set Massive Atomic Diversity"}, "values": {"static_permittivity": 5.44, "electronic_permittivity": 2.32, "ionic_permittivity": 3.12, "refractive_index": 1.52, "principal_refractive_indices": [1.505, 1.518, 1.544], "birefringence": 0.038, "reflectance_below_the_gap": 0.043, "electronic_polarisability_Å3_per_formula_unit": 17.3, "static_permittivity_tensor": [[5.1, 0.16, 0.47], [0.16, 5.85, -0.25], [0.47, -0.25, 5.36]], "electronic_permittivity_tensor": [[2.28, 0.01, 0.02], [0.01, 2.35, -0.04], [0.02, -0.04, 2.33]], "born_charges_e": [{"site": "Mn", "mean": 2.38, "tensor": [[2.3, -0.04, 0.06], [0.1, 2.25, -0.07], [-0.06, 0.09, 2.6]]}, {"site": "H1", "mean": 0.84, "tensor": [[0.71, 0.64, 0.11], [0.7, 1.47, 0.1], [0.2, 0.27, 0.35]]}, {"site": "H2", "mean": 0.59, "tensor": [[0.86, -0.34, 0.13], [-0.39, 0.57, -0.09], [0.2, -0.13, 0.36]]}, {"site": "H3", "mean": 0.77, "tensor": [[0.42, -0.17, 0.17], [-0.44, 1.09, -0.73], [0.31, -0.52, 0.81]]}, {"site": "H4", "mean": 0.61, "tensor": [[0.95, 0.17, -0.31], [0.06, 0.34, 0], [-0.38, -0.07, 0.53]]}, {"site": "H5", "mean": 0.7, "tensor": [[0.31, 0.14, 0], [0.23, 1.45, 0.02], [-0.01, -0.1, 0.34]]}, {"site": "H6", "mean": 0.7, "tensor": [[0.35, -0.01, 0.27], [0.01, 0.4, 0.02], [0.08, 0, 1.35]]}, {"site": "H7", "mean": 0.66, "tensor": [[0.34, 0.05, 0.09], [0.02, 0.96, 0.49], [0.04, 0.46, 0.68]]}, {"site": "H8", "mean": 0.57, "tensor": [[0.4, -0.01, 0.09], [-0.03, 0.32, -0.08], [0.18, -0.11, 0.98]]}, {"site": "H9", "mean": 0.6, "tensor": [[0.48, 0.32, -0.1], [0.34, 0.87, -0.22], [-0.11, -0.23, 0.45]]}, {"site": "H10", "mean": 0.46, "tensor": [[0.59, 0.04, -0.05], [0.04, 0.34, -0.02], [-0.02, -0.02, 0.46]]}, {"site": "H11", "mean": 0.86, "tensor": [[0.97, -0.73, 0.42], [-0.63, 1.13, -0.44], [0.28, -0.36, 0.48]]}, {"site": "H12", "mean": 0.54, "tensor": [[0.82, -0.05, -0.2], [-0.06, 0.31, 0.06], [-0.13, 0.06, 0.49]]}, {"site": "P1", "mean": 3.34, "tensor": [[2.97, 0.26, 0.15], [0.2, 3.49, -0.03], [0.12, -0.15, 3.56]]}, {"site": "P2", "mean": 3.25, "tensor": [[3.28, -0.2, -0.12], [-0.09, 3.24, -0.02], [0.06, -0.29, 3.24]]}, {"site": "O1", "mean": -1.54, "tensor": [[-1.28, -0.22, 0.22], [-0.12, -2.06, -0.51], [0.21, -0.53, -1.26]]}, {"site": "O2", "mean": -1.63, "tensor": [[-1.46, -0.59, -0.01], [-0.48, -2.12, 0.57], [-0.06, 0.44, -1.32]]}, {"site": "O3", "mean": -1.57, "tensor": [[-1.12, 0.18, -0.08], [0.14, -1.19, 0.16], [-0.01, 0.14, -2.4]]}, {"site": "O4", "mean": -1.62, "tensor": [[-1.84, -0.01, -0.55], [-0.12, -1.63, 0.09], [-0.58, 0.11, -1.38]]}, {"site": "O5", "mean": -1.39, "tensor": [[-0.98, -0.13, -0.11], [-0.1, -2.13, 0.24], [-0.2, 0.27, -1.06]]}, {"site": "O6", "mean": -1.6, "tensor": [[-1.04, -0.02, 0.29], [-0.02, -1.69, 0.39], [0.22, 0.39, -2.07]]}, {"site": "O7", "mean": -1.39, "tensor": [[-1.83, 0.09, -0.34], [0.05, -0.86, -0.01], [-0.35, 0.04, -1.48]]}, {"site": "O8", "mean": -1.16, "tensor": [[-1.05, -0.01, -0.1], [0.06, -1.35, -0.05], [-0.22, 0.04, -1.07]]}, {"site": "O9", "mean": -1.29, "tensor": [[-1.14, 0.11, -0.17], [0.1, -1.48, 0.15], [0.05, 0.23, -1.23]]}, {"site": "O10", "mean": -1.06, "tensor": [[-1.09, -0.15, -0.07], [-0.19, -1.09, -0.25], [-0.08, -0.28, -1.01]]}, {"site": "O11", "mean": -1.07, "tensor": [[-1.1, -0.03, 0.04], [-0.02, -1.17, 0.2], [0.05, 0.17, -0.94]]}, {"site": "O12", "mean": -1.57, "tensor": [[-1.82, 0.68, 0.18], [0.65, -1.45, 0.03], [0.19, 0.08, -1.43]]}], "infrared_active_frequencies_cm-1": [82, 90, 94, 101, 113, 125, 129, 144, 147, 159, 161, 181, 187, 198, 211, 215, 224, 238, 267, 275, 303, 328, 337, 357, 378, 380, 400, 406, 432, 461, 487, 497, 515, 519, 522, 547, 562, 581, 632, 639, 652, 712, 759, 807, 827, 845, 879, 892, 923, 937, 949, 976, 1001, 1042, 1059, 1098, 1136, 1187, 1247, 1290, 1307, 1344, 1639, 1662, 1672, 1688, 2735, 2786, 2921, 3047, 3189, 3239, 3352, 3422, 3436, 3554, 3653, 3764], "permittivity_that_each_adds": [0.03, 0.07, 0.06, 0.08, 0.01, 0.08, 0.17, 0.01, 0.04, 0.11, 0.11, 0.07, 0.1, 0.27, 0.02, 0.12, 0.15, 0.11, 0.06, 0.05, 0.04, 0.01, 0.08, 0.01, 0.03, 0.07, 0.02, 0.1, 0.05, 0.04, 0.03, 0.1, 0.01, 0.06, 0.0, 0.04, 0.02, 0.0, 0.05, 0.01, 0.02, 0.01, 0.04, 0.01, 0.03, 0.01, 0.01, 0.01, 0.01, 0.01, 0.09, 0.0, 0.01, 0.07, 0.01, 0.0, 0.07, 0.01, 0.01, 0.02, 0.0, 0.01, 0.01, 0.0, 0.0, 0.0, 0.04, 0.05, 0.01, 0.02, 0.01, 0.02, 0.01, 0.01, 0.01, 0.0, 0.0, 0.0], "other_optical_frequencies_cm-1": [55, 67, 76, 84, 98, 101, 102, 108, 117, 125, 130, 154, 155, 166, 177, 182, 198, 225, 234, 239, 242, 256, 269, 293, 325, 346, 359, 388, 399, 404, 413, 449, 488, 505, 518, 525, 529, 554, 561, 580, 598, 626, 646, 657, 712, 799, 810, 828, 836, 877, 898, 918, 938, 956, 974, 1011, 1045, 1058, 1083, 1132, 1164, 1251, 1278, 1313, 1338, 1643, 1660, 1667, 1670, 2719, 2791, 2935, 3037, 3194, 3231, 3349, 3426, 3451, 3556, 3645, 3767], "highest_polar_longitudinal_frequency_cm-1": 3769}, "ground_state": {"method": "r²SCAN+U+rVV10", "program": "dft", "energy_above_hull_meV_per_atom": 0, "magnetic_order": "antiferromagnetic"}, "notes_on_the_results": {"notes": ["Of the 3.12 that the ions add to the mean permittivity, 0.27 comes from the vibration at 198 cm⁻¹ (kinetic energy 85% O). The lowest vibration that adds 0.1 or more is at 129 cm⁻¹ (82% O and 10% Mn), and adds 0.17. The polar vibrations' mean frequency, weighted by what each adds and taken over inverse squares, is 201 cm⁻¹. That leaves out those under 90 cm⁻¹, which together add only 0.03.", "The lowest optical vibration's kinetic energy is 77% O and 14% Mn, and the highest one's 94% H.", "A proton lies in a short hydrogen bond, which harmonic vibrations describe poorly.", "The structure's symmetry forbids piezoelectricity.", "For comparison, the crystal was relaxed again and calculated wholly in PBEsol, with a U of 3.9 eV on Mn, without dispersion forces. Its volume there is 1.1% larger. Its gap on the k-mesh is then 4.40 eV. That gives a mean electronic permittivity of 2.49 and a static one of 6.28, with the lowest vibration at 63 cm⁻¹. That relaxation, and any run in PBEsol with phonons or Berry phases, count in this record's times, but not in its values."]}, "run_times": {"this_property": ["r²SCAN+U+rVV10 finite-difference Γ-point phonons with their ground state (54 atoms, 3×3×3 k-mesh, spin-polarised): 2.9 h on 16 vCPUs (Intel Xeon).", "r²SCAN+U+rVV10 single point with Berry-phase polarisation, 163 runs (54 atoms, 3×3×3 k-mesh, spin-polarised): 14 to 75 s each on 16 vCPUs, summing to 90 min.", "HSE06 single point (54 atoms, 8 k-points, spin-polarised): 3.7 min on 16 vCPUs (Intel Xeon).", "HSE06 DFPT permittivity and Born charges with their ground state (54 atoms, 8 k-points, further k-points of its own for the field's response, spin-polarised): 14 min on 32 vCPUs (Intel Xeon).", "PBEsol+U single point (54 atoms, 3×3×3 k-mesh, spin-polarised): 35 s on 16 vCPUs (Intel Xeon).", "PBEsol+U relaxation, 2 runs (54 atoms, spin-polarised): 98 s (3×3×3 k-mesh, 12 steps) and 2.1 min (100 k-points, 2 steps) on 16 vCPUs (Intel Xeon).", "PBEsol+U single point with band energies, 2 runs (54 atoms, 100 k-points, spin-polarised): 2.3 min (bands at 15 k-points) and 3.4 min (bands at 106 k-points) on 16 vCPUs (Intel Xeon).", "PBEsol+U DFPT Γ-point phonons, permittivity and Born charges with their ground state (54 atoms, 3×3×3 k-mesh, further k-points of its own for the field's response, spin-polarised): 41 min on 16 vCPUs (Intel Xeon).", "Together these used 92 vCPU-hours."]}}